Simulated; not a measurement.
{"series": "the vacancy at site 106 in a stack of Si₀.₇₅Ge₀.₂₅ on Si(001), and in stacks of the same bonding, by the lattice in the plane", "what_changes": "the lattice in the plane", "about": "These values are gathered from the members' own records, and the series may have further members that aren't given here. A pair of members is compared in the methods that have both. The methods disagree on it if two put it in opposite orders, each by more than any stated margin, and it's otherwise too close to tell if one is within that margin. Signs are counted likewise. A percentage is null where the mean size is within the margin. Agreement between methods doesn't show that they're right.", "quantities": [{"quantity": "the level +2/+1, in eV over the valence edge that each member names", "methods_and_checks": ["Plane-wave PAW DFT, with waves that fade out about a cutoff of 510 eV and end at 561, the one k-point (¼, ¼, ¼) and 0.01 eV of Gaussian smearing. The meta-GGA r²SCAN and the screened hybrid HSE06 each relaxed all the atoms, at a fixed lattice. Each cell is a periodic stack of 200 to 350 atoms or so, and a charge's images are corrected for in a model of layered dielectrics. Each charge has the lowest form that a search found near that site with the charge kept at the defect. Where a level lies outside the stack's gap, one of its charges is only metastable, and may lie several eV over a form that gives its carrier to the bands. A layer's band edges are calculated apart, in the same functional on a k-mesh, and lined up by the potential at its inner atoms. They are the bulk material's, and lack a thin layer's confinement, though a monolayer's are those of the lone sheet. A crystal's have r²SCAN's shift from spin–orbit coupling, which nothing else has, and a glass's lie in the tails of its bands. Against 10 measured levels of dangling bonds at Si and SiC under SiO₂, HSE06 was 0.58 eV off on average (28% of the gap). That failed our check, as it did no better between like cases than predicting no change. On Si its +1/0 levels were on average 0.31 eV too low (28%), and its 0/−1 levels 0.13 eV too high (12%). On SiC those of a C adatom over a second-layer C, which may not be the measured centre, were 2.01 eV too high (62%). Against 46 measured levels of main-group defects in bulk crystals, placed in the middle of such stacks' channels, HSE06 gave a value for 43, and was 0.13 eV off on average (7% of the gap). That missed our marks, but beat predicting no change between like cases. Against 24 measured levels of transition metals placed likewise, HSE06 was 0.18 eV off on average (13% of the gap). That passed our check. Against 7 measured valence offsets of heterojunctions, HSE06 was 0.12 eV off on average (23% of their size). That missed our marks, but beat predicting no change between like cases. HSE06's isotropic hyperfine couplings were a median of 22% from 9 measured ones. That missed our marks, but beat predicting no change between like cases."], "members": [{"member": "silicon's: a vacancy of Ge, 2.1 Å into the Si₀.₇₅Ge₀.₂₅ from interface 1, the (001) interface of Si₀.₇₅Ge₀.₂₅ under Si (at Ge106, which was bonded to four Si), from the valence edge of Si₀.₇₅Ge₀.₂₅", "note": "In r²SCAN charge +2 lies 0.39 eV lower, by its relaxation alone, once the defect has moved to a site nearby, which isn't counted here. In r²SCAN charge +1 lies 0.35 eV lower, by its relaxation alone, once the defect has moved to a site nearby, which isn't counted here. In r²SCAN charge 0 lies 0.30 eV lower, by its relaxation alone, once the defect has moved to a site nearby, which isn't counted here. In r²SCAN charge −1 lies 0.27 eV lower, by its relaxation alone, once the defect has moved to a site nearby, which isn't counted here.", "HSE06": -0.19, "HISS": -0.11, "TASK": -0.33, "r²SCAN": -0.27}, {"member": "the alloy's: a vacancy of Ge, 2.1 Å into the Si₀.₇₅Ge₀.₂₅ from interface 1, the (001) interface of Si₀.₇₅Ge₀.₂₅ under Si (at Ge106, which was bonded to four Si), from the valence edge of Si₀.₇₅Ge₀.₂₅", "note": "In r²SCAN charge 0 lies 0.17 eV lower, by its relaxation alone, once the defect has moved to a site nearby, which isn't counted here. In r²SCAN charge −1 lies 0.43 eV lower, by its relaxation alone, once the defect has moved to a site nearby, which isn't counted here.", "HSE06": -0.16, "HISS": -0.07, "TASK": -0.29, "r²SCAN": -0.24}], "agreement": {"margin": 0.05, "HISS against HSE06": {"on_each_member's_sign": {"agree": 2, "disagree": 0}, "on_each_pair's_order": {"agree": 0, "disagree": 0, "too_close_to_tell": 1}, "mean_difference": 0.085, "mean_absolute_difference_as_percent_of_the_mean_size": 48.6, "mean_absolute_difference_in_changes_between_members_as_percent_of_their_mean_size": null}, "TASK against HSE06": {"on_each_member's_sign": {"agree": 2, "disagree": 0}, "on_each_pair's_order": {"agree": 0, "disagree": 0, "too_close_to_tell": 1}, "mean_difference": -0.135, "mean_absolute_difference_as_percent_of_the_mean_size": 77.1, "mean_absolute_difference_in_changes_between_members_as_percent_of_their_mean_size": null}, "r²SCAN against HSE06": {"on_each_member's_sign": {"agree": 2, "disagree": 0}, "on_each_pair's_order": {"agree": 0, "disagree": 0, "too_close_to_tell": 1}, "mean_difference": -0.08, "mean_absolute_difference_as_percent_of_the_mean_size": 45.7, "mean_absolute_difference_in_changes_between_members_as_percent_of_their_mean_size": null}}}, {"quantity": "the level +1/0, in eV over the valence edge that each member names", "methods_and_checks": ["Plane-wave PAW DFT, with waves that fade out about a cutoff of 510 eV and end at 561, the one k-point (¼, ¼, ¼) and 0.01 eV of Gaussian smearing. The meta-GGA r²SCAN and the screened hybrid HSE06 each relaxed all the atoms, at a fixed lattice. Each cell is a periodic stack of 200 to 350 atoms or so, and a charge's images are corrected for in a model of layered dielectrics. Each charge has the lowest form that a search found near that site with the charge kept at the defect. Where a level lies outside the stack's gap, one of its charges is only metastable, and may lie several eV over a form that gives its carrier to the bands. A layer's band edges are calculated apart, in the same functional on a k-mesh, and lined up by the potential at its inner atoms. They are the bulk material's, and lack a thin layer's confinement, though a monolayer's are those of the lone sheet. A crystal's have r²SCAN's shift from spin–orbit coupling, which nothing else has, and a glass's lie in the tails of its bands. Against 10 measured levels of dangling bonds at Si and SiC under SiO₂, HSE06 was 0.58 eV off on average (28% of the gap). That failed our check, as it did no better between like cases than predicting no change. On Si its +1/0 levels were on average 0.31 eV too low (28%), and its 0/−1 levels 0.13 eV too high (12%). On SiC those of a C adatom over a second-layer C, which may not be the measured centre, were 2.01 eV too high (62%). Against 46 measured levels of main-group defects in bulk crystals, placed in the middle of such stacks' channels, HSE06 gave a value for 43, and was 0.13 eV off on average (7% of the gap). That missed our marks, but beat predicting no change between like cases. Against 24 measured levels of transition metals placed likewise, HSE06 was 0.18 eV off on average (13% of the gap). That passed our check. Against 7 measured valence offsets of heterojunctions, HSE06 was 0.12 eV off on average (23% of their size). That missed our marks, but beat predicting no change between like cases. HSE06's isotropic hyperfine couplings were a median of 22% from 9 measured ones. That missed our marks, but beat predicting no change between like cases."], "members": [{"member": "silicon's: a vacancy of Ge, 2.1 Å into the Si₀.₇₅Ge₀.₂₅ from interface 1, the (001) interface of Si₀.₇₅Ge₀.₂₅ under Si (at Ge106, which was bonded to four Si), from the valence edge of Si₀.₇₅Ge₀.₂₅", "note": "In r²SCAN charge +2 lies 0.39 eV lower, by its relaxation alone, once the defect has moved to a site nearby, which isn't counted here. In r²SCAN charge +1 lies 0.35 eV lower, by its relaxation alone, once the defect has moved to a site nearby, which isn't counted here. In r²SCAN charge 0 lies 0.30 eV lower, by its relaxation alone, once the defect has moved to a site nearby, which isn't counted here. In r²SCAN charge −1 lies 0.27 eV lower, by its relaxation alone, once the defect has moved to a site nearby, which isn't counted here.", "HSE06": -0.15, "HISS": 0.12, "TASK": -0.29, "r²SCAN": -0.21}, {"member": "the alloy's: a vacancy of Ge, 2.1 Å into the Si₀.₇₅Ge₀.₂₅ from interface 1, the (001) interface of Si₀.₇₅Ge₀.₂₅ under Si (at Ge106, which was bonded to four Si), from the valence edge of Si₀.₇₅Ge₀.₂₅", "note": "In r²SCAN charge 0 lies 0.17 eV lower, by its relaxation alone, once the defect has moved to a site nearby, which isn't counted here. In r²SCAN charge −1 lies 0.43 eV lower, by its relaxation alone, once the defect has moved to a site nearby, which isn't counted here.", "HSE06": 0.03, "HISS": 0.32, "TASK": -0.18, "r²SCAN": -0.08}], "agreement": {"margin": 0.05, "HISS against HSE06": {"on_each_member's_sign": {"agree": 0, "disagree": 1, "too_close_to_tell": 1}, "on_each_pair's_order": {"agree": 1, "disagree": 0}, "mean_difference": 0.28, "mean_absolute_difference_as_percent_of_the_mean_size": 311.1, "mean_absolute_difference_in_changes_between_members_as_percent_of_their_mean_size": 11.1}, "TASK against HSE06": {"on_each_member's_sign": {"agree": 1, "disagree": 0, "too_close_to_tell": 1}, "on_each_pair's_order": {"agree": 1, "disagree": 0}, "mean_difference": -0.175, "mean_absolute_difference_as_percent_of_the_mean_size": 194.4, "mean_absolute_difference_in_changes_between_members_as_percent_of_their_mean_size": 38.9}, "r²SCAN against HSE06": {"on_each_member's_sign": {"agree": 1, "disagree": 0, "too_close_to_tell": 1}, "on_each_pair's_order": {"agree": 1, "disagree": 0}, "mean_difference": -0.085, "mean_absolute_difference_as_percent_of_the_mean_size": 94.4, "mean_absolute_difference_in_changes_between_members_as_percent_of_their_mean_size": 27.8}}}, {"quantity": "the level 0/−1, in eV over the valence edge that each member names", "methods_and_checks": ["Plane-wave PAW DFT, with waves that fade out about a cutoff of 510 eV and end at 561, the one k-point (¼, ¼, ¼) and 0.01 eV of Gaussian smearing. The meta-GGA r²SCAN and the screened hybrid HSE06 each relaxed all the atoms, at a fixed lattice. Each cell is a periodic stack of 200 to 350 atoms or so, and a charge's images are corrected for in a model of layered dielectrics. Each charge has the lowest form that a search found near that site with the charge kept at the defect. Where a level lies outside the stack's gap, one of its charges is only metastable, and may lie several eV over a form that gives its carrier to the bands. A layer's band edges are calculated apart, in the same functional on a k-mesh, and lined up by the potential at its inner atoms. They are the bulk material's, and lack a thin layer's confinement, though a monolayer's are those of the lone sheet. A crystal's have r²SCAN's shift from spin–orbit coupling, which nothing else has, and a glass's lie in the tails of its bands. Against 10 measured levels of dangling bonds at Si and SiC under SiO₂, HSE06 was 0.58 eV off on average (28% of the gap). That failed our check, as it did no better between like cases than predicting no change. On Si its +1/0 levels were on average 0.31 eV too low (28%), and its 0/−1 levels 0.13 eV too high (12%). On SiC those of a C adatom over a second-layer C, which may not be the measured centre, were 2.01 eV too high (62%). Against 46 measured levels of main-group defects in bulk crystals, placed in the middle of such stacks' channels, HSE06 gave a value for 43, and was 0.13 eV off on average (7% of the gap). That missed our marks, but beat predicting no change between like cases. Against 24 measured levels of transition metals placed likewise, HSE06 was 0.18 eV off on average (13% of the gap). That passed our check. Against 7 measured valence offsets of heterojunctions, HSE06 was 0.12 eV off on average (23% of their size). That missed our marks, but beat predicting no change between like cases. HSE06's isotropic hyperfine couplings were a median of 22% from 9 measured ones. That missed our marks, but beat predicting no change between like cases."], "members": [{"member": "silicon's: a vacancy of Ge, 2.1 Å into the Si₀.₇₅Ge₀.₂₅ from interface 1, the (001) interface of Si₀.₇₅Ge₀.₂₅ under Si (at Ge106, which was bonded to four Si), from the valence edge of Si₀.₇₅Ge₀.₂₅", "note": "In r²SCAN charge +2 lies 0.39 eV lower, by its relaxation alone, once the defect has moved to a site nearby, which isn't counted here. In r²SCAN charge +1 lies 0.35 eV lower, by its relaxation alone, once the defect has moved to a site nearby, which isn't counted here. In r²SCAN charge 0 lies 0.30 eV lower, by its relaxation alone, once the defect has moved to a site nearby, which isn't counted here. In r²SCAN charge −1 lies 0.27 eV lower, by its relaxation alone, once the defect has moved to a site nearby, which isn't counted here.", "HSE06": 0.5, "HISS": 0.65, "TASK": 0.33, "r²SCAN": 0.26}, {"member": "the alloy's: a vacancy of Ge, 2.1 Å into the Si₀.₇₅Ge₀.₂₅ from interface 1, the (001) interface of Si₀.₇₅Ge₀.₂₅ under Si (at Ge106, which was bonded to four Si), from the valence edge of Si₀.₇₅Ge₀.₂₅", "note": "In r²SCAN charge 0 lies 0.17 eV lower, by its relaxation alone, once the defect has moved to a site nearby, which isn't counted here. In r²SCAN charge −1 lies 0.43 eV lower, by its relaxation alone, once the defect has moved to a site nearby, which isn't counted here.", "HSE06": 0.47, "HISS": 0.61, "TASK": 0.39, "r²SCAN": 0.3}], "agreement": {"margin": 0.05, "HISS against HSE06": {"on_each_member's_sign": {"agree": 2, "disagree": 0}, "on_each_pair's_order": {"agree": 0, "disagree": 0, "too_close_to_tell": 1}, "mean_difference": 0.145, "mean_absolute_difference_as_percent_of_the_mean_size": 29.9, "mean_absolute_difference_in_changes_between_members_as_percent_of_their_mean_size": null}, "TASK against HSE06": {"on_each_member's_sign": {"agree": 2, "disagree": 0}, "on_each_pair's_order": {"agree": 0, "disagree": 0, "too_close_to_tell": 1}, "mean_difference": -0.125, "mean_absolute_difference_as_percent_of_the_mean_size": 25.8, "mean_absolute_difference_in_changes_between_members_as_percent_of_their_mean_size": null}, "r²SCAN against HSE06": {"on_each_member's_sign": {"agree": 2, "disagree": 0}, "on_each_pair's_order": {"agree": 0, "disagree": 0, "too_close_to_tell": 1}, "mean_difference": -0.205, "mean_absolute_difference_as_percent_of_the_mean_size": 42.3, "mean_absolute_difference_in_changes_between_members_as_percent_of_their_mean_size": null}}}, {"quantity": "the level −1/−2, in eV over the valence edge that each member names", "methods_and_checks": ["Plane-wave PAW DFT, with waves that fade out about a cutoff of 510 eV and end at 561, the one k-point (¼, ¼, ¼) and 0.01 eV of Gaussian smearing. The meta-GGA r²SCAN and the screened hybrid HSE06 each relaxed all the atoms, at a fixed lattice. Each cell is a periodic stack of 200 to 350 atoms or so, and a charge's images are corrected for in a model of layered dielectrics. Each charge has the lowest form that a search found near that site with the charge kept at the defect. Where a level lies outside the stack's gap, one of its charges is only metastable, and may lie several eV over a form that gives its carrier to the bands. A layer's band edges are calculated apart, in the same functional on a k-mesh, and lined up by the potential at its inner atoms. They are the bulk material's, and lack a thin layer's confinement, though a monolayer's are those of the lone sheet. A crystal's have r²SCAN's shift from spin–orbit coupling, which nothing else has, and a glass's lie in the tails of its bands. Against 10 measured levels of dangling bonds at Si and SiC under SiO₂, HSE06 was 0.58 eV off on average (28% of the gap). That failed our check, as it did no better between like cases than predicting no change. On Si its +1/0 levels were on average 0.31 eV too low (28%), and its 0/−1 levels 0.13 eV too high (12%). On SiC those of a C adatom over a second-layer C, which may not be the measured centre, were 2.01 eV too high (62%). Against 46 measured levels of main-group defects in bulk crystals, placed in the middle of such stacks' channels, HSE06 gave a value for 43, and was 0.13 eV off on average (7% of the gap). That missed our marks, but beat predicting no change between like cases. Against 24 measured levels of transition metals placed likewise, HSE06 was 0.18 eV off on average (13% of the gap). That passed our check. Against 7 measured valence offsets of heterojunctions, HSE06 was 0.12 eV off on average (23% of their size). That missed our marks, but beat predicting no change between like cases. HSE06's isotropic hyperfine couplings were a median of 22% from 9 measured ones. That missed our marks, but beat predicting no change between like cases."], "members": [{"member": "silicon's: a vacancy of Ge, 2.1 Å into the Si₀.₇₅Ge₀.₂₅ from interface 1, the (001) interface of Si₀.₇₅Ge₀.₂₅ under Si (at Ge106, which was bonded to four Si), from the valence edge of Si₀.₇₅Ge₀.₂₅", "note": "In r²SCAN charge +2 lies 0.39 eV lower, by its relaxation alone, once the defect has moved to a site nearby, which isn't counted here. In r²SCAN charge +1 lies 0.35 eV lower, by its relaxation alone, once the defect has moved to a site nearby, which isn't counted here. In r²SCAN charge 0 lies 0.30 eV lower, by its relaxation alone, once the defect has moved to a site nearby, which isn't counted here. In r²SCAN charge −1 lies 0.27 eV lower, by its relaxation alone, once the defect has moved to a site nearby, which isn't counted here.", "HSE06": 0.52, "HISS": 0.84, "TASK": 0.38, "r²SCAN": 0.33}, {"member": "the alloy's: a vacancy of Ge, 2.1 Å into the Si₀.₇₅Ge₀.₂₅ from interface 1, the (001) interface of Si₀.₇₅Ge₀.₂₅ under Si (at Ge106, which was bonded to four Si), from the valence edge of Si₀.₇₅Ge₀.₂₅", "note": "In r²SCAN charge 0 lies 0.17 eV lower, by its relaxation alone, once the defect has moved to a site nearby, which isn't counted here. In r²SCAN charge −1 lies 0.43 eV lower, by its relaxation alone, once the defect has moved to a site nearby, which isn't counted here.", "HSE06": 0.63, "HISS": 0.98, "TASK": 0.47, "r²SCAN": 0.43}], "agreement": {"margin": 0.05, "HISS against HSE06": {"on_each_member's_sign": {"agree": 2, "disagree": 0}, "on_each_pair's_order": {"agree": 1, "disagree": 0}, "mean_difference": 0.335, "mean_absolute_difference_as_percent_of_the_mean_size": 58.3, "mean_absolute_difference_in_changes_between_members_as_percent_of_their_mean_size": 27.3}, "TASK against HSE06": {"on_each_member's_sign": {"agree": 2, "disagree": 0}, "on_each_pair's_order": {"agree": 1, "disagree": 0}, "mean_difference": -0.15, "mean_absolute_difference_as_percent_of_the_mean_size": 26.1, "mean_absolute_difference_in_changes_between_members_as_percent_of_their_mean_size": 18.2}, "r²SCAN against HSE06": {"on_each_member's_sign": {"agree": 2, "disagree": 0}, "on_each_pair's_order": {"agree": 1, "disagree": 0}, "mean_difference": -0.195, "mean_absolute_difference_as_percent_of_the_mean_size": 33.9, "mean_absolute_difference_in_changes_between_members_as_percent_of_their_mean_size": 9.1}}}, {"quantity": "the formation energy of charge +2, in eV, with atoms exchanged with their elements and the Fermi level at the valence edge that each member names", "methods_and_checks": ["Plane-wave PAW DFT, with waves that fade out about a cutoff of 510 eV and end at 561, the one k-point (¼, ¼, ¼) and 0.01 eV of Gaussian smearing. The meta-GGA r²SCAN and the screened hybrid HSE06 each relaxed all the atoms, at a fixed lattice. Each cell is a periodic stack of 200 to 350 atoms or so, and a charge's images are corrected for in a model of layered dielectrics. Each charge has the lowest form that a search found near that site with the charge kept at the defect. Where a level lies outside the stack's gap, one of its charges is only metastable, and may lie several eV over a form that gives its carrier to the bands. A layer's band edges are calculated apart, in the same functional on a k-mesh, and lined up by the potential at its inner atoms. They are the bulk material's, and lack a thin layer's confinement, though a monolayer's are those of the lone sheet. A crystal's have r²SCAN's shift from spin–orbit coupling, which nothing else has, and a glass's lie in the tails of its bands. Against 10 measured levels of dangling bonds at Si and SiC under SiO₂, HSE06 was 0.58 eV off on average (28% of the gap). That failed our check, as it did no better between like cases than predicting no change. On Si its +1/0 levels were on average 0.31 eV too low (28%), and its 0/−1 levels 0.13 eV too high (12%). On SiC those of a C adatom over a second-layer C, which may not be the measured centre, were 2.01 eV too high (62%). Against 46 measured levels of main-group defects in bulk crystals, placed in the middle of such stacks' channels, HSE06 gave a value for 43, and was 0.13 eV off on average (7% of the gap). That missed our marks, but beat predicting no change between like cases. Against 24 measured levels of transition metals placed likewise, HSE06 was 0.18 eV off on average (13% of the gap). That passed our check. Against 7 measured valence offsets of heterojunctions, HSE06 was 0.12 eV off on average (23% of their size). That missed our marks, but beat predicting no change between like cases. HSE06's isotropic hyperfine couplings were a median of 22% from 9 measured ones. That missed our marks, but beat predicting no change between like cases."], "members": [{"member": "silicon's: a vacancy of Ge, 2.1 Å into the Si₀.₇₅Ge₀.₂₅ from interface 1, the (001) interface of Si₀.₇₅Ge₀.₂₅ under Si (at Ge106, which was bonded to four Si), from the valence edge of Si₀.₇₅Ge₀.₂₅", "note": "In r²SCAN charge +2 lies 0.39 eV lower, by its relaxation alone, once the defect has moved to a site nearby, which isn't counted here. In r²SCAN charge +1 lies 0.35 eV lower, by its relaxation alone, once the defect has moved to a site nearby, which isn't counted here. In r²SCAN charge 0 lies 0.30 eV lower, by its relaxation alone, once the defect has moved to a site nearby, which isn't counted here. In r²SCAN charge −1 lies 0.27 eV lower, by its relaxation alone, once the defect has moved to a site nearby, which isn't counted here.", "HSE06": 4.42, "HISS": 4.71, "r²SCAN": 4.36}, {"member": "the alloy's: a vacancy of Ge, 2.1 Å into the Si₀.₇₅Ge₀.₂₅ from interface 1, the (001) interface of Si₀.₇₅Ge₀.₂₅ under Si (at Ge106, which was bonded to four Si), from the valence edge of Si₀.₇₅Ge₀.₂₅", "note": "In r²SCAN charge 0 lies 0.17 eV lower, by its relaxation alone, once the defect has moved to a site nearby, which isn't counted here. In r²SCAN charge −1 lies 0.43 eV lower, by its relaxation alone, once the defect has moved to a site nearby, which isn't counted here.", "HSE06": 4.41, "HISS": 4.65, "r²SCAN": 4.37}], "agreement": {"margin": 0.05, "all methods": {"on_each_member's_sign": {"agree": 2, "disagree": 0}, "on_each_pair's_order": {"agree": 0, "disagree": 0, "too_close_to_tell": 1}}, "HISS against HSE06": {"on_each_member's_sign": {"agree": 2, "disagree": 0}, "on_each_pair's_order": {"agree": 0, "disagree": 0, "too_close_to_tell": 1}, "mean_difference": 0.265, "mean_absolute_difference_as_percent_of_the_mean_size": 6.0, "mean_absolute_difference_in_changes_between_members_as_percent_of_their_mean_size": null}, "r²SCAN against HSE06": {"on_each_member's_sign": {"agree": 2, "disagree": 0}, "on_each_pair's_order": {"agree": 0, "disagree": 0, "too_close_to_tell": 1}, "mean_difference": -0.05, "mean_absolute_difference_as_percent_of_the_mean_size": 1.1, "mean_absolute_difference_in_changes_between_members_as_percent_of_their_mean_size": null}}}, {"quantity": "the formation energy of charge +1, in eV, with atoms exchanged with their elements and the Fermi level at the valence edge that each member names", "methods_and_checks": ["Plane-wave PAW DFT, with waves that fade out about a cutoff of 510 eV and end at 561, the one k-point (¼, ¼, ¼) and 0.01 eV of Gaussian smearing. The meta-GGA r²SCAN and the screened hybrid HSE06 each relaxed all the atoms, at a fixed lattice. Each cell is a periodic stack of 200 to 350 atoms or so, and a charge's images are corrected for in a model of layered dielectrics. Each charge has the lowest form that a search found near that site with the charge kept at the defect. Where a level lies outside the stack's gap, one of its charges is only metastable, and may lie several eV over a form that gives its carrier to the bands. A layer's band edges are calculated apart, in the same functional on a k-mesh, and lined up by the potential at its inner atoms. They are the bulk material's, and lack a thin layer's confinement, though a monolayer's are those of the lone sheet. A crystal's have r²SCAN's shift from spin–orbit coupling, which nothing else has, and a glass's lie in the tails of its bands. Against 10 measured levels of dangling bonds at Si and SiC under SiO₂, HSE06 was 0.58 eV off on average (28% of the gap). That failed our check, as it did no better between like cases than predicting no change. On Si its +1/0 levels were on average 0.31 eV too low (28%), and its 0/−1 levels 0.13 eV too high (12%). On SiC those of a C adatom over a second-layer C, which may not be the measured centre, were 2.01 eV too high (62%). Against 46 measured levels of main-group defects in bulk crystals, placed in the middle of such stacks' channels, HSE06 gave a value for 43, and was 0.13 eV off on average (7% of the gap). That missed our marks, but beat predicting no change between like cases. Against 24 measured levels of transition metals placed likewise, HSE06 was 0.18 eV off on average (13% of the gap). That passed our check. Against 7 measured valence offsets of heterojunctions, HSE06 was 0.12 eV off on average (23% of their size). That missed our marks, but beat predicting no change between like cases. HSE06's isotropic hyperfine couplings were a median of 22% from 9 measured ones. That missed our marks, but beat predicting no change between like cases."], "members": [{"member": "silicon's: a vacancy of Ge, 2.1 Å into the Si₀.₇₅Ge₀.₂₅ from interface 1, the (001) interface of Si₀.₇₅Ge₀.₂₅ under Si (at Ge106, which was bonded to four Si), from the valence edge of Si₀.₇₅Ge₀.₂₅", "note": "In r²SCAN charge +2 lies 0.39 eV lower, by its relaxation alone, once the defect has moved to a site nearby, which isn't counted here. In r²SCAN charge +1 lies 0.35 eV lower, by its relaxation alone, once the defect has moved to a site nearby, which isn't counted here. In r²SCAN charge 0 lies 0.30 eV lower, by its relaxation alone, once the defect has moved to a site nearby, which isn't counted here. In r²SCAN charge −1 lies 0.27 eV lower, by its relaxation alone, once the defect has moved to a site nearby, which isn't counted here.", "HSE06": 4.23, "HISS": 4.6, "r²SCAN": 4.09}, {"member": "the alloy's: a vacancy of Ge, 2.1 Å into the Si₀.₇₅Ge₀.₂₅ from interface 1, the (001) interface of Si₀.₇₅Ge₀.₂₅ under Si (at Ge106, which was bonded to four Si), from the valence edge of Si₀.₇₅Ge₀.₂₅", "note": "In r²SCAN charge 0 lies 0.17 eV lower, by its relaxation alone, once the defect has moved to a site nearby, which isn't counted here. In r²SCAN charge −1 lies 0.43 eV lower, by its relaxation alone, once the defect has moved to a site nearby, which isn't counted here.", "HSE06": 4.26, "HISS": 4.59, "r²SCAN": 4.13}], "agreement": {"margin": 0.05, "all methods": {"on_each_member's_sign": {"agree": 2, "disagree": 0}, "on_each_pair's_order": {"agree": 0, "disagree": 0, "too_close_to_tell": 1}}, "HISS against HSE06": {"on_each_member's_sign": {"agree": 2, "disagree": 0}, "on_each_pair's_order": {"agree": 0, "disagree": 0, "too_close_to_tell": 1}, "mean_difference": 0.35, "mean_absolute_difference_as_percent_of_the_mean_size": 8.2, "mean_absolute_difference_in_changes_between_members_as_percent_of_their_mean_size": null}, "r²SCAN against HSE06": {"on_each_member's_sign": {"agree": 2, "disagree": 0}, "on_each_pair's_order": {"agree": 0, "disagree": 0, "too_close_to_tell": 1}, "mean_difference": -0.135, "mean_absolute_difference_as_percent_of_the_mean_size": 3.2, "mean_absolute_difference_in_changes_between_members_as_percent_of_their_mean_size": null}}}, {"quantity": "the formation energy of charge 0, in eV, with atoms exchanged with their elements", "methods_and_checks": ["Plane-wave PAW DFT, with waves that fade out about a cutoff of 510 eV and end at 561, the one k-point (¼, ¼, ¼) and 0.01 eV of Gaussian smearing. The meta-GGA r²SCAN and the screened hybrid HSE06 each relaxed all the atoms, at a fixed lattice. Each cell is a periodic stack of 200 to 350 atoms or so, and a charge's images are corrected for in a model of layered dielectrics. Each charge has the lowest form that a search found near that site with the charge kept at the defect. Where a level lies outside the stack's gap, one of its charges is only metastable, and may lie several eV over a form that gives its carrier to the bands. A layer's band edges are calculated apart, in the same functional on a k-mesh, and lined up by the potential at its inner atoms. They are the bulk material's, and lack a thin layer's confinement, though a monolayer's are those of the lone sheet. A crystal's have r²SCAN's shift from spin–orbit coupling, which nothing else has, and a glass's lie in the tails of its bands. Against 10 measured levels of dangling bonds at Si and SiC under SiO₂, HSE06 was 0.58 eV off on average (28% of the gap). That failed our check, as it did no better between like cases than predicting no change. On Si its +1/0 levels were on average 0.31 eV too low (28%), and its 0/−1 levels 0.13 eV too high (12%). On SiC those of a C adatom over a second-layer C, which may not be the measured centre, were 2.01 eV too high (62%). Against 46 measured levels of main-group defects in bulk crystals, placed in the middle of such stacks' channels, HSE06 gave a value for 43, and was 0.13 eV off on average (7% of the gap). That missed our marks, but beat predicting no change between like cases. Against 24 measured levels of transition metals placed likewise, HSE06 was 0.18 eV off on average (13% of the gap). That passed our check. Against 7 measured valence offsets of heterojunctions, HSE06 was 0.12 eV off on average (23% of their size). That missed our marks, but beat predicting no change between like cases. HSE06's isotropic hyperfine couplings were a median of 22% from 9 measured ones. That missed our marks, but beat predicting no change between like cases."], "members": [{"member": "silicon's: a vacancy of Ge, 2.1 Å into the Si₀.₇₅Ge₀.₂₅ from interface 1, the (001) interface of Si₀.₇₅Ge₀.₂₅ under Si (at Ge106, which was bonded to four Si), from the valence edge of Si₀.₇₅Ge₀.₂₅", "note": "In r²SCAN charge +2 lies 0.39 eV lower, by its relaxation alone, once the defect has moved to a site nearby, which isn't counted here. In r²SCAN charge +1 lies 0.35 eV lower, by its relaxation alone, once the defect has moved to a site nearby, which isn't counted here. In r²SCAN charge 0 lies 0.30 eV lower, by its relaxation alone, once the defect has moved to a site nearby, which isn't counted here. In r²SCAN charge −1 lies 0.27 eV lower, by its relaxation alone, once the defect has moved to a site nearby, which isn't counted here.", "HSE06": 4.08, "HISS": 4.72, "r²SCAN": 3.88}, {"member": "the alloy's: a vacancy of Ge, 2.1 Å into the Si₀.₇₅Ge₀.₂₅ from interface 1, the (001) interface of Si₀.₇₅Ge₀.₂₅ under Si (at Ge106, which was bonded to four Si), from the valence edge of Si₀.₇₅Ge₀.₂₅", "note": "In r²SCAN charge 0 lies 0.17 eV lower, by its relaxation alone, once the defect has moved to a site nearby, which isn't counted here. In r²SCAN charge −1 lies 0.43 eV lower, by its relaxation alone, once the defect has moved to a site nearby, which isn't counted here.", "HSE06": 4.29, "HISS": 4.91, "r²SCAN": 4.05}], "agreement": {"margin": 0.05, "all methods": {"on_each_member's_sign": {"agree": 2, "disagree": 0}, "on_each_pair's_order": {"agree": 1, "disagree": 0}}, "HISS against HSE06": {"on_each_member's_sign": {"agree": 2, "disagree": 0}, "on_each_pair's_order": {"agree": 1, "disagree": 0}, "mean_difference": 0.63, "mean_absolute_difference_as_percent_of_the_mean_size": 15.1, "mean_absolute_difference_in_changes_between_members_as_percent_of_their_mean_size": 9.5}, "r²SCAN against HSE06": {"on_each_member's_sign": {"agree": 2, "disagree": 0}, "on_each_pair's_order": {"agree": 1, "disagree": 0}, "mean_difference": -0.22, "mean_absolute_difference_as_percent_of_the_mean_size": 5.3, "mean_absolute_difference_in_changes_between_members_as_percent_of_their_mean_size": 19.0}}}, {"quantity": "the formation energy of charge −1, in eV, with atoms exchanged with their elements and the Fermi level at the valence edge that each member names", "methods_and_checks": ["Plane-wave PAW DFT, with waves that fade out about a cutoff of 510 eV and end at 561, the one k-point (¼, ¼, ¼) and 0.01 eV of Gaussian smearing. The meta-GGA r²SCAN and the screened hybrid HSE06 each relaxed all the atoms, at a fixed lattice. Each cell is a periodic stack of 200 to 350 atoms or so, and a charge's images are corrected for in a model of layered dielectrics. Each charge has the lowest form that a search found near that site with the charge kept at the defect. Where a level lies outside the stack's gap, one of its charges is only metastable, and may lie several eV over a form that gives its carrier to the bands. A layer's band edges are calculated apart, in the same functional on a k-mesh, and lined up by the potential at its inner atoms. They are the bulk material's, and lack a thin layer's confinement, though a monolayer's are those of the lone sheet. A crystal's have r²SCAN's shift from spin–orbit coupling, which nothing else has, and a glass's lie in the tails of its bands. Against 10 measured levels of dangling bonds at Si and SiC under SiO₂, HSE06 was 0.58 eV off on average (28% of the gap). That failed our check, as it did no better between like cases than predicting no change. On Si its +1/0 levels were on average 0.31 eV too low (28%), and its 0/−1 levels 0.13 eV too high (12%). On SiC those of a C adatom over a second-layer C, which may not be the measured centre, were 2.01 eV too high (62%). Against 46 measured levels of main-group defects in bulk crystals, placed in the middle of such stacks' channels, HSE06 gave a value for 43, and was 0.13 eV off on average (7% of the gap). That missed our marks, but beat predicting no change between like cases. Against 24 measured levels of transition metals placed likewise, HSE06 was 0.18 eV off on average (13% of the gap). That passed our check. Against 7 measured valence offsets of heterojunctions, HSE06 was 0.12 eV off on average (23% of their size). That missed our marks, but beat predicting no change between like cases. HSE06's isotropic hyperfine couplings were a median of 22% from 9 measured ones. That missed our marks, but beat predicting no change between like cases."], "members": [{"member": "silicon's: a vacancy of Ge, 2.1 Å into the Si₀.₇₅Ge₀.₂₅ from interface 1, the (001) interface of Si₀.₇₅Ge₀.₂₅ under Si (at Ge106, which was bonded to four Si), from the valence edge of Si₀.₇₅Ge₀.₂₅", "note": "In r²SCAN charge +2 lies 0.39 eV lower, by its relaxation alone, once the defect has moved to a site nearby, which isn't counted here. In r²SCAN charge +1 lies 0.35 eV lower, by its relaxation alone, once the defect has moved to a site nearby, which isn't counted here. In r²SCAN charge 0 lies 0.30 eV lower, by its relaxation alone, once the defect has moved to a site nearby, which isn't counted here. In r²SCAN charge −1 lies 0.27 eV lower, by its relaxation alone, once the defect has moved to a site nearby, which isn't counted here.", "HSE06": 4.57, "HISS": 5.37, "r²SCAN": 4.14}, {"member": "the alloy's: a vacancy of Ge, 2.1 Å into the Si₀.₇₅Ge₀.₂₅ from interface 1, the (001) interface of Si₀.₇₅Ge₀.₂₅ under Si (at Ge106, which was bonded to four Si), from the valence edge of Si₀.₇₅Ge₀.₂₅", "note": "In r²SCAN charge 0 lies 0.17 eV lower, by its relaxation alone, once the defect has moved to a site nearby, which isn't counted here. In r²SCAN charge −1 lies 0.43 eV lower, by its relaxation alone, once the defect has moved to a site nearby, which isn't counted here.", "HSE06": 4.76, "HISS": 5.52, "r²SCAN": 4.34}], "agreement": {"margin": 0.05, "all methods": {"on_each_member's_sign": {"agree": 2, "disagree": 0}, "on_each_pair's_order": {"agree": 1, "disagree": 0}}, "HISS against HSE06": {"on_each_member's_sign": {"agree": 2, "disagree": 0}, "on_each_pair's_order": {"agree": 1, "disagree": 0}, "mean_difference": 0.78, "mean_absolute_difference_as_percent_of_the_mean_size": 16.7, "mean_absolute_difference_in_changes_between_members_as_percent_of_their_mean_size": 21.1}, "r²SCAN against HSE06": {"on_each_member's_sign": {"agree": 2, "disagree": 0}, "on_each_pair's_order": {"agree": 1, "disagree": 0}, "mean_difference": -0.425, "mean_absolute_difference_as_percent_of_the_mean_size": 9.1, "mean_absolute_difference_in_changes_between_members_as_percent_of_their_mean_size": 5.3}}}, {"quantity": "the formation energy of charge −2, in eV, with atoms exchanged with their elements and the Fermi level at the valence edge that each member names", "methods_and_checks": ["Plane-wave PAW DFT, with waves that fade out about a cutoff of 510 eV and end at 561, the one k-point (¼, ¼, ¼) and 0.01 eV of Gaussian smearing. The meta-GGA r²SCAN and the screened hybrid HSE06 each relaxed all the atoms, at a fixed lattice. Each cell is a periodic stack of 200 to 350 atoms or so, and a charge's images are corrected for in a model of layered dielectrics. Each charge has the lowest form that a search found near that site with the charge kept at the defect. Where a level lies outside the stack's gap, one of its charges is only metastable, and may lie several eV over a form that gives its carrier to the bands. A layer's band edges are calculated apart, in the same functional on a k-mesh, and lined up by the potential at its inner atoms. They are the bulk material's, and lack a thin layer's confinement, though a monolayer's are those of the lone sheet. A crystal's have r²SCAN's shift from spin–orbit coupling, which nothing else has, and a glass's lie in the tails of its bands. Against 10 measured levels of dangling bonds at Si and SiC under SiO₂, HSE06 was 0.58 eV off on average (28% of the gap). That failed our check, as it did no better between like cases than predicting no change. On Si its +1/0 levels were on average 0.31 eV too low (28%), and its 0/−1 levels 0.13 eV too high (12%). On SiC those of a C adatom over a second-layer C, which may not be the measured centre, were 2.01 eV too high (62%). Against 46 measured levels of main-group defects in bulk crystals, placed in the middle of such stacks' channels, HSE06 gave a value for 43, and was 0.13 eV off on average (7% of the gap). That missed our marks, but beat predicting no change between like cases. Against 24 measured levels of transition metals placed likewise, HSE06 was 0.18 eV off on average (13% of the gap). That passed our check. Against 7 measured valence offsets of heterojunctions, HSE06 was 0.12 eV off on average (23% of their size). That missed our marks, but beat predicting no change between like cases. HSE06's isotropic hyperfine couplings were a median of 22% from 9 measured ones. That missed our marks, but beat predicting no change between like cases."], "members": [{"member": "silicon's: a vacancy of Ge, 2.1 Å into the Si₀.₇₅Ge₀.₂₅ from interface 1, the (001) interface of Si₀.₇₅Ge₀.₂₅ under Si (at Ge106, which was bonded to four Si), from the valence edge of Si₀.₇₅Ge₀.₂₅", "note": "In r²SCAN charge +2 lies 0.39 eV lower, by its relaxation alone, once the defect has moved to a site nearby, which isn't counted here. In r²SCAN charge +1 lies 0.35 eV lower, by its relaxation alone, once the defect has moved to a site nearby, which isn't counted here. In r²SCAN charge 0 lies 0.30 eV lower, by its relaxation alone, once the defect has moved to a site nearby, which isn't counted here. In r²SCAN charge −1 lies 0.27 eV lower, by its relaxation alone, once the defect has moved to a site nearby, which isn't counted here.", "HSE06": 5.09, "HISS": 6.21, "r²SCAN": 4.47}, {"member": "the alloy's: a vacancy of Ge, 2.1 Å into the Si₀.₇₅Ge₀.₂₅ from interface 1, the (001) interface of Si₀.₇₅Ge₀.₂₅ under Si (at Ge106, which was bonded to four Si), from the valence edge of Si₀.₇₅Ge₀.₂₅", "note": "In r²SCAN charge 0 lies 0.17 eV lower, by its relaxation alone, once the defect has moved to a site nearby, which isn't counted here. In r²SCAN charge −1 lies 0.43 eV lower, by its relaxation alone, once the defect has moved to a site nearby, which isn't counted here.", "HSE06": 5.39, "HISS": 6.5, "r²SCAN": 4.77}], "agreement": {"margin": 0.05, "all methods": {"on_each_member's_sign": {"agree": 2, "disagree": 0}, "on_each_pair's_order": {"agree": 1, "disagree": 0}}, "HISS against HSE06": {"on_each_member's_sign": {"agree": 2, "disagree": 0}, "on_each_pair's_order": {"agree": 1, "disagree": 0}, "mean_difference": 1.12, "mean_absolute_difference_as_percent_of_the_mean_size": 21.3, "mean_absolute_difference_in_changes_between_members_as_percent_of_their_mean_size": 3.3}, "r²SCAN against HSE06": {"on_each_member's_sign": {"agree": 2, "disagree": 0}, "on_each_pair's_order": {"agree": 1, "disagree": 0}, "mean_difference": -0.62, "mean_absolute_difference_as_percent_of_the_mean_size": 11.8, "mean_absolute_difference_in_changes_between_members_as_percent_of_their_mean_size": 0.0}}}]}